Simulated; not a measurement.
{"formula": "Li4TaVO6", "space_group": "C2", "property": "magnetic ordering temperature, exchange couplings and magnons", "method": {"name": "r²SCAN+U (U = 1 eV on V) fit to collinear orders' energies, with a classical Monte Carlo", "program": "The DFT code and UppASD 6.0.2", "known_error": "On oxides and fluorides with a U it was mostly too low, and came within a quarter of the measured ordering temperature for 7 of 9 in our first test but only 1 of 11 in a second, where it gave 0.1 to 2 times the measured one, and it was far too high for a ferromagnetic iodide."}, "notes": ["These values belong to the calculated collinear order, which may well not be the real one, and another order would have others.", "The couplings are from the energies of collinear orders, with the relaxed crystal held. 10 runs were made, in cells of up to 24 atoms. The k-meshes have 42 to 48 points.", "They are fitted to E = −Σ J e·e over pairs of unit vectors, so a positive J favours parallel spins. There are 5 couplings, out to 6.6 Å, which take in those of longer bonds. They have as many terms as there are energies, so nothing tests the fit.", "The model leaves out anisotropy, which can hold a collinear order against a small gain.", "The Curie–Weiss temperature is much rougher than an ordering temperature, and can have the wrong sign where couplings compete.", "A coupling's neighbours are the number of such pairs that an atom of its first site has, on average.", "With the same couplings, quantum spins S would have mean-field and Curie–Weiss temperatures (S + 1)/S times as large as these classical ones.", "With a U the couplings and magnons may still be too strong. Classical spins order too low, which can hide that in the temperature.", "The values leave out spin–orbit coupling.", "The remaining notes are on the crystal's structure and ground state.", "In our tests on oxides, the gap in r²SCAN with a U missed measured ones by 0.5 eV on average, and was about as often too wide as too narrow.", "r²SCAN+U can choose the wrong magnetic order, or give one to a crystal that really has none."], "caution": "Some of these results are doubtful; see the notes after them.", "values": {"neel_temperature_K": null, "mean_field_temperature_K": null, "curie_weiss_temperature_K": -3.8, "model_keeps_the_order": false, "magnon_bandwidth_meV": null, "mean_spins_with_what_they_induce_μB": {"V": 2.0}, "chief_couplings": [{"pair": "V–V", "distance_Å": 5.12, "neighbours": 4, "spins": "half opposed", "J_meV": 0.06}, {"pair": "V–V", "distance_Å": 5.14, "neighbours": 2, "spins": "opposed", "J_meV": -0.16}, {"pair": "V–V", "distance_Å": 5.16, "neighbours": 2, "spins": "opposed", "J_meV": -0.33}, {"pair": "V–V", "distance_Å": 5.89, "neighbours": 2, "spins": "parallel", "J_meV": 0.03}, {"pair": "V–V", "distance_Å": 6.59, "neighbours": 4, "spins": "half opposed", "J_meV": -0.07}]}, "structure": {"cell": {"a": 5.16, "b": 8.843, "c": 5.142, "beta": 110.22}, "sites": [["Li", "2a", 0, 0, 0], ["Li", "2a", 0, 0.3162, 0], ["Li", "2a", 0, 0.6737, 0], ["Li", "2b", 0, 0.1608, 0.5], ["Ta", "2b", 0, 0.4906, 0.5], ["V", "2b", 0, 0.8307, 0.5], ["O", "4c", 0.2244, 0.6601, 0.7302], ["O", "4c", 0.246, 0.4858, 0.2718], ["O", "4c", 0.2459, 0.3382, 0.738]], "relaxed_in": "r²SCAN+U (U = 1 eV on V)", "starting_structure": "a calculated one from the Open Quantum Materials Database"}, "ground_state": {"method": "r²SCAN+U", "program": "dft", "energy_above_hull_meV_per_atom": 11, "magnetic_order": "antiferromagnetic"}, "notes_on_the_results": {"notes": ["All of one atom's couplings add up to: V +1.05 meV. In such a sum each counts as positive where it favours this order. In the model, parallel spins lie 1.0 meV per spin above this order, with the structure held.", "Cooled in UppASD, the model ends in a spiral or canted state, 0.06 meV per spin below this order. That gain is 9.7% of the cooled state's energy. In that state the V–V pairs at 5.12 Å that are opposed in this order have a mean cosine of +0.12, and the V–V pairs at 6.59 Å that are parallel in this order have a mean cosine of −0.62.", "In a classical Monte Carlo (UppASD) the cooled state orders at 2.7 K, against 4.4 K in mean field. Since that state isn't the collinear order that was calculated, neither of its temperatures is given as a value."]}, "run_times": {"this_property": ["r²SCAN+U single point, 4 runs (24 atoms, 48 k-points, spin-polarised): 14 to 22 s each on 16 vCPUs (Intel Xeon), summing to 76 s.", "r²SCAN+U single point, 6 runs (24 atoms, spin-polarised): from 43 s to 1.9 min (both of those: 48 k-points) on 4 vCPUs (Intel Xeon), summing to 9.5 min.", "UppASD, classical Heisenberg Monte Carlo temperature scan with the model's ground state (2 spins and 14 couplings per cell, supercells of some thousands of spins): 58 s on 16 vCPUs (AMD EPYC).", "Together these used 74 vCPU-minutes."]}}